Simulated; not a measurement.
{"formula": "Rb3NaPu2Se6", "space_group": "C2/m", "property": "electric field gradients and quadrupole couplings", "method": {"name": "r²SCAN+rVV10", "program": "dft", "known_error": "In our tests on 74 crystals, none a known magnet or with a U, 83 quadrupole couplings lay typically 10% from the measured ones, but small ones can be far off, and in four salts with nearly degenerate d orbitals Fe's Mössbauer splittings were mostly 1.6 to 3 times too large."}, "notes": ["The gradients are for atoms at rest. Vzz is the tensor's principal value of largest size. A coupling is the size of eQVzz/h, for the isotope's tabulated quadrupole moment Q (Stone, IAEA, INDC(NDS)-0833, 2021). A site's number counts its element's sites in the structure's order.", "Spin–orbit coupling is left out, which can move the gradients at and beside Pu. In our tests it moved some heavy elements' by next to nothing, and Bi's in Bi₂Se₃ by over half.", "The remaining notes are on the crystal's structure and ground state.", "A partly filled 5f shell has several states in r²SCAN, and a calculation can end in one that is up to 0.1 eV per atom above the lowest, with another gap and another ranking of the magnetic orders.", "r²SCAN puts the filled 5f levels of plutonium too high and the empty ones too low, so the real gap may be much wider than r²SCAN's.", "With spin–orbit coupling a gap in r²SCAN+rVV10 is usually too narrow, so it needn't be nearer the real one than the gap without.", "r²SCAN+rVV10 can choose the wrong magnetic order, or give one to a crystal that really has none."], "caution": "The crystal's structure or ground state is in some doubt; see the notes after the results.", "values": {"sites": {"Rb1": {"Vzz_1e21_V_per_m2": -6.12, "asymmetry": 0.14, "isotope": "87Rb", "quadrupole_coupling_size_MHz": 19.8, "highest_NQR_line_MHz": 9.92}, "Rb2": {"Vzz_1e21_V_per_m2": -5.4, "asymmetry": 0.06, "isotope": "87Rb", "quadrupole_coupling_size_MHz": 17.4, "highest_NQR_line_MHz": 8.72}, "Na": {"Vzz_1e21_V_per_m2": 0.37, "asymmetry": 0.3, "Vzz_axis": "at 69° to its shortest bond (to Se)", "isotope": "23Na", "quadrupole_coupling_size_MHz": 0.929, "highest_NQR_line_MHz": 0.471}, "Pu": {"Vzz_1e21_V_per_m2": null}, "Se1": {"Vzz_1e21_V_per_m2": -3.67, "asymmetry": 0.18}, "Se2": {"Vzz_1e21_V_per_m2": -3.76, "asymmetry": 0.75}}}, "structure": {"cell": {"a": 7.403, "b": 12.819, "c": 8.189, "beta": 107.4}, "sites": [["Rb", "2a", 0, 0, 0], ["Rb", "4g", 0, 0.3441, 0], ["Na", "2d", 0, 0.5, 0.5], ["Pu", "4h", 0, 0.1678, 0.5], ["Se", "4i", 0.2091, 0, 0.6924], ["Se", "8j", 0.2448, 0.3213, 0.6994]], "relaxed_in": "r²SCAN+rVV10", "starting_structure": "a calculated one from the Alexandria database"}, "ground_state": {"method": "r²SCAN+rVV10", "program": "dft", "energy_above_hull_meV_per_atom": 0, "magnetic_order": "antiferromagnetic"}, "notes_on_the_results": {"notes": ["In 10²¹ V/m², Vzz comes out as −14.9 (asymmetry 0.62) at Pu. That isn't given as a value, since the f shell may be partly filled, and this calculation can't be relied on for which of its orbitals are filled.", "The gradients are those of the magnetic state, whose order, uneven filling of the orbitals or slight distortion can give a site a gradient or an asymmetry that the structure's symmetry forbids. Where it makes a site's atoms differ, the largest is given. Vzz runs from −3.76 to −1.65 at Se2. An NQR line leaves out the hyperfine field of that order, which would split it.", "The remaining notes are on the crystal's structure and ground state.", "The ground state's moments on plutonium are the spins alone, without the orbital moments that spin–orbit coupling brings. The real moments on plutonium, and their order, may be quite different, or they may vanish.", "In its magnetic order, a distortion strains the crystal by up to 1.0% and shifts atoms by up to 0.01 Å, which is averaged out in the structure that is given.", "The ground state's band edges weren't searched for again with spin–orbit coupling, so its gap with that may be too wide."]}, "run_times": {"this_property": ["r²SCAN+rVV10 single point with electric field gradients (24 atoms, 64 k-points, spin-polarised): 14 min on 16 vCPUs (AMD EPYC)."]}}